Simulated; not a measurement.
{"material": "amorphous Si₁O₁.₂₂N₀.₅₂ on GaN", "family": "amorphous insulators on GaN and silicon carbide", "design": {"channel": "GaN", "host": "Si", "guest": null, "share": 0.1, "nitrogen": 0.3}, "what": "one periodic stack of amorphous Si₁O₁.₂₂N₀.₅₂ and GaN(0001), with two interfaces", "formula": "Ga120H18N146O62Si46", "method": "Quenched from the melt with the learned potential PET-MAD, and partly relaxed in r²SCAN with the channel's inner planes held. The barriers use this stack's line-up, HSE06 edges for the channel, and dielectric-dependent PBE0 edges for the vibrating glass. The channel is two mirrored halves, whose backs are capped with hydrogen and face each other across a gap.", "check_against_measurements": {"summary": "Barriers for holes were compared with 18 photoemission values from three groups, mostly of simple oxides on GaN. A change of insulator within one group's values was 0.63 eV off, against 1.03 eV for predicting no change, but among the metal oxides alone it was hardly better than predicting no change. Barriers for electrons failed the same check (1.6 eV off, no better than no change), and oxynitrides, the interface's own dipole and the other properties are unchecked.", "properties": {"barrier for holes": {"bar": "missed, with an error in a change of 0.63 eV, where 0.5 was allowed and predicting no change gives 1.03", "least_change_taken_as_resolved": "0.65 eV"}}, "failed": {"barrier for electrons": "an error in a change of 1.63 eV, against a bar of 0.50 and 1.60 for predicting no change"}}, "known_limit": "Against 12 measured cases on GaN and SiC, ten of this method's conduction edges were within about 0.8 eV, as often high as low. MgO's was about 3 eV too low, and that of an oxide of Al and Ti 1.5 eV too high. So a change in the barrier for electrons between insulators was no better than predicting none.", "caveats": ["By our own rule, a cell is partly crystallised if its cations' strongest Bragg peak is over half a perfect crystal's. Glassy ones have 0.15 to 0.4 of it, and some lie between.", "The hybrid's gaps of these glasses can miss those of real films by about 2 eV either way. Silica's is 9.9 eV against a measured 8.9 (Afanas'ev and Stesmans, 2000), and MgO's barriers on GaN are 2.3 eV for holes and 0.1 for electrons, against a measured 1.2 and 2.8 (Supardan and colleagues, 2019)."], "against_photoemission": "This very pair wasn't compared. In the check's SiO₂ on GaN, the barrier for holes is within 0.1 eV of the median of 2 series of measurements (whose values span 1.2 eV). Nitrogen moves the valence edge, and this design may miss by another amount.", "quench_ps": 13.8, "partly_crystallised": false, "strongest_bragg_peak_of_the_cations": 0.182, "barriers_ev": {"electrons": 3.873, "holes": -0.45}, "r2scan_gap_at_one_k_point_ev": 0.11, "largest_force_left_ev_angstrom": 0.054, "structure_from_learned_potential": {"lattice_angstrom": [[9.567, 5.524, 0.0], [-9.567, 5.524, 0.0], [0.0, 0.0, 47.27]], "sites_fractional": [["Ga", 0.0048, 0.4911, 0.595], ["Ga", 0.169, 0.8307, 0.5928], ["Ga", 0.0061, 0.0045, 0.5895], ["Ga", 0.1713, 0.3507, 0.5958], ["Ga", 0.3124, 0.6429, 0.5962], ["Ga", 0.3609, 0.1797, 0.5963], ["Ga", 0.5036, 0.5005, 0.589], ["Ga", 0.6703, 0.8234, 0.5924], ["Ga", 0.4898, 0.9876, 0.6009], ["Ga", 0.6659, 0.3318, 0.5956], ["Ga", 0.8298, 0.6715, 0.5911], ["Ga", 0.8325, 0.1804, 0.591], ["N", 0.1629, 0.6637, 0.5787], ["N", 0.3369, 0.0028, 0.582], ["N", 0.1783, 0.1762, 0.5868], ["N", 0.3367, 0.4985, 0.5779], ["N", 0.4945, 0.822, 0.5861], ["N", 0.5067, 0.3359, 0.5772], ["N", 0.6661, 0.6676, 0.5758], ["N", 0.8339, 0.0037, 0.5835], ["N", 0.6552, 0.1557, 0.5821], ["N", 0.8343, 0.505, 0.5809], ["N", 0.0054, 0.8384, 0.5797], ["N", 0.0022, 0.3269, 0.5775], ["Ga", 0.1658, 0.6654, 0.5384], ["Ga", 0.3347, 0.001, 0.5399], ["Ga", 0.1709, 0.1708, 0.5392], ["Ga", 0.3337, 0.5006, 0.5379], ["Ga", 0.4974, 0.8316, 0.5404], ["Ga", 0.5012, 0.3334, 0.5374], ["Ga", 0.6663, 0.6662, 0.5362], ["Ga", 0.8325, 0.0006, 0.5382], ["Ga", 0.6631, 0.1651, 0.5396], ["Ga", 0.8333, 0.4998, 0.5395], ["Ga", 0.0011, 0.8323, 0.5379], ["Ga", 0.001, 0.3339, 0.5374], ["N", 0.0, 0.5, 0.5251], ["N", 0.1667, 0.8333, 0.5251], ["N", 0.0, 0.0, 0.5251], ["N", 0.1667, 0.3333, 0.5251], ["N", 0.3333, 0.6667, 0.5251], ["N", 0.3333, 0.1667, 0.5251], ["N", 0.5, 0.5, 0.5251], ["N", 0.6667, 0.8333, 0.5251], ["N", 0.5, 0.0, 0.5251], ["N", 0.6667, 0.3333, 0.5251], ["N", 0.8333, 0.6667, 0.5251], ["N", 0.8333, 0.1667, 0.5251], ["Ga", 0.0, 0.5, 0.4837], ["Ga", 0.1667, 0.8333, 0.4837], ["Ga", 0.0, 0.0, 0.4837], ["Ga", 0.1667, 0.3333, 0.4837], ["Ga", 0.3333, 0.6667, 0.4837], ["Ga", 0.3333, 0.1667, 0.4837], ["Ga", 0.5, 0.5, 0.4837], ["Ga", 0.6667, 0.8333, 0.4837], ["Ga", 0.5, 0.0, 0.4837], ["Ga", 0.6667, 0.3333, 0.4837], ["Ga", 0.8333, 0.6667, 0.4837], ["Ga", 0.8333, 0.1667, 0.4837], ["N", 0.1667, 0.6667, 0.4701], ["N", 0.3333, 1.0, 0.4701], ["N", 0.1667, 0.1667, 0.4701], ["N", 0.3333, 0.5, 0.4701], ["N", 0.5, 0.8333, 0.4701], ["N", 0.5, 0.3333, 0.4701], ["N", 0.6667, 0.6667, 0.4701], ["N", 0.8333, 1.0, 0.4701], ["N", 0.6667, 0.1667, 0.4701], ["N", 0.8333, 0.5, 0.4701], ["N", 0.0, 0.8333, 0.4701], ["N", 1.0, 0.3333, 0.4701], ["Ga", 0.1667, 0.6667, 0.4287], ["Ga", 0.3333, 1.0, 0.4287], ["Ga", 0.1667, 0.1667, 0.4287], ["Ga", 0.3333, 0.5, 0.4287], ["Ga", 0.5, 0.8333, 0.4287], ["Ga", 0.5, 0.3333, 0.4287], ["Ga", 0.6667, 0.6667, 0.4287], ["Ga", 0.8333, 1.0, 0.4287], ["Ga", 0.6667, 0.1667, 0.4287], ["Ga", 0.8333, 0.5, 0.4287], ["Ga", 0.0, 0.8333, 0.4287], ["Ga", 1.0, 0.3333, 0.4287], ["N", 0.0, 0.5, 0.4152], ["N", 0.1667, 0.8333, 0.4152], ["N", 0.0, 0.0, 0.4152], ["N", 0.1667, 0.3333, 0.4152], ["N", 0.3333, 0.6667, 0.4152], ["N", 0.3333, 0.1667, 0.4152], ["N", 0.5, 0.5, 0.4152], ["N", 0.6667, 0.8333, 0.4152], ["N", 0.5, 0.0, 0.4152], ["N", 0.6667, 0.3333, 0.4152], ["N", 0.8333, 0.6667, 0.4152], ["N", 0.8333, 0.1667, 0.4152], ["Ga", 0.0, 0.5, 0.3738], ["Ga", 0.1667, 0.8333, 0.3738], ["Ga", 0.0, 0.0, 0.3738], ["Ga", 0.1667, 0.3333, 0.3738], ["Ga", 0.3333, 0.6667, 0.3738], ["Ga", 0.3333, 0.1667, 0.3738], ["Ga", 0.5, 0.5, 0.3738], ["Ga", 0.6667, 0.8333, 0.3738], ["Ga", 0.5, 0.0, 0.3738], ["Ga", 0.6667, 0.3333, 0.3738], ["Ga", 0.8333, 0.6667, 0.3738], ["Ga", 0.8333, 0.1667, 0.3738], ["N", 0.1667, 0.6667, 0.3602], ["N", 0.3333, 1.0, 0.3602], ["N", 0.1667, 0.1667, 0.3602], ["N", 0.3333, 0.5, 0.3602], ["N", 0.5, 0.8333, 0.3602], ["N", 0.5, 0.3333, 0.3602], ["N", 0.6667, 0.6667, 0.3602], ["N", 0.8333, 1.0, 0.3602], ["N", 0.6667, 0.1667, 0.3602], ["N", 0.8333, 0.5, 0.3602], ["N", 0.0, 0.8333, 0.3602], ["N", 1.0, 0.3333, 0.3602], ["H", 0.3333, 1.0, 0.3387], ["H", 0.1667, 0.1667, 0.3387], ["H", 0.3333, 0.5, 0.3387], ["H", 0.5, 0.8333, 0.3387], ["H", 0.6667, 0.6667, 0.3387], ["H", 0.6667, 0.1667, 0.3387], ["H", 0.8333, 0.5, 0.3387], ["H", 0.0, 0.8333, 0.3387], ["H", 1.0, 0.3333, 0.3387], ["Ga", 0.0065, 0.504, 0.0023], ["Ga", 0.173, 0.8378, 0.0026], ["Ga", 0.0068, 0.9992, 0.9987], ["Ga", 0.1675, 0.3381, 0.9999], ["Ga", 0.3399, 0.6692, 0.0048], ["Ga", 0.3378, 0.176, 0.0015], ["Ga", 0.5032, 0.5042, 0.0013], ["Ga", 0.6729, 0.8383, 0.9981], ["Ga", 0.5062, 0.0029, 0.9957], ["Ga", 0.6717, 0.3404, 0.9987], ["Ga", 0.8375, 0.669, 0.0075], ["Ga", 0.8452, 0.1741, 0.9984], ["N", 0.1731, 0.673, 0.0154], ["N", 0.3412, 0.006, 0.0119], ["N", 0.1647, 0.1674, 0.0141], ["N", 0.3353, 0.5015, 0.0155], ["N", 0.5075, 0.8409, 0.0135], ["N", 0.5096, 0.3407, 0.0146], ["N", 0.6716, 0.672, 0.0135], ["N", 0.8402, 0.0026, 0.0117], ["N", 0.6715, 0.1701, 0.0103], ["N", 0.838, 0.5022, 0.0142], ["N", 0.0058, 0.8341, 0.0152], ["N", 0.0038, 0.3386, 0.0149], ["Ga", 0.1672, 0.6673, 0.0563], ["Ga", 0.336, 0.0017, 0.0545], ["Ga", 0.1658, 0.1668, 0.0549], ["Ga", 0.3327, 0.4989, 0.056], ["Ga", 0.5021, 0.836, 0.0548], ["Ga", 0.5018, 0.3345, 0.0553], ["Ga", 0.6653, 0.6675, 0.0556], ["Ga", 0.8346, 0.0006, 0.0539], ["Ga", 0.6673, 0.1667, 0.0534], ["Ga", 0.8333, 0.4982, 0.056], ["Ga", 0.002, 0.8353, 0.0565], ["Ga", 0.0007, 0.3331, 0.0554], ["N", 0.0, 0.5, 0.0685], ["N", 0.1667, 0.8333, 0.0685], ["N", 0.0, 0.0, 0.0685], ["N", 0.1667, 0.3333, 0.0685], ["N", 0.3333, 0.6667, 0.0685], ["N", 0.3333, 0.1667, 0.0685], ["N", 0.5, 0.5, 0.0685], ["N", 0.6667, 0.8333, 0.0685], ["N", 0.5, 0.0, 0.0685], ["N", 0.6667, 0.3333, 0.0685], ["N", 0.8333, 0.6667, 0.0685], ["N", 0.8333, 0.1667, 0.0685], ["Ga", 0.0, 0.5, 0.1099], ["Ga", 0.1667, 0.8333, 0.1099], ["Ga", 0.0, 0.0, 0.1099], ["Ga", 0.1667, 0.3333, 0.1099], ["Ga", 0.3333, 0.6667, 0.1099], ["Ga", 0.3333, 0.1667, 0.1099], ["Ga", 0.5, 0.5, 0.1099], ["Ga", 0.6667, 0.8333, 0.1099], ["Ga", 0.5, 0.0, 0.1099], ["Ga", 0.6667, 0.3333, 0.1099], ["Ga", 0.8333, 0.6667, 0.1099], ["Ga", 0.8333, 0.1667, 0.1099], ["N", 0.1667, 0.6667, 0.1234], ["N", 0.3333, 1.0, 0.1234], ["N", 0.1667, 0.1667, 0.1234], ["N", 0.3333, 0.5, 0.1234], ["N", 0.5, 0.8333, 0.1234], ["N", 0.5, 0.3333, 0.1234], ["N", 0.6667, 0.6667, 0.1234], ["N", 0.8333, 1.0, 0.1234], ["N", 0.6667, 0.1667, 0.1234], ["N", 0.8333, 0.5, 0.1234], ["N", 0.0, 0.8333, 0.1234], ["N", 1.0, 0.3333, 0.1234], ["Ga", 0.1667, 0.6667, 0.1648], ["Ga", 0.3333, 1.0, 0.1648], ["Ga", 0.1667, 0.1667, 0.1648], ["Ga", 0.3333, 0.5, 0.1648], ["Ga", 0.5, 0.8333, 0.1648], ["Ga", 0.5, 0.3333, 0.1648], ["Ga", 0.6667, 0.6667, 0.1648], ["Ga", 0.8333, 1.0, 0.1648], ["Ga", 0.6667, 0.1667, 0.1648], ["Ga", 0.8333, 0.5, 0.1648], ["Ga", 0.0, 0.8333, 0.1648], ["Ga", 1.0, 0.3333, 0.1648], ["N", 0.0, 0.5, 0.1784], ["N", 0.1667, 0.8333, 0.1784], ["N", 0.0, 0.0, 0.1784], ["N", 0.1667, 0.3333, 0.1784], ["N", 0.3333, 0.6667, 0.1784], ["N", 0.3333, 0.1667, 0.1784], ["N", 0.5, 0.5, 0.1784], ["N", 0.6667, 0.8333, 0.1784], ["N", 0.5, 0.0, 0.1784], ["N", 0.6667, 0.3333, 0.1784], ["N", 0.8333, 0.6667, 0.1784], ["N", 0.8333, 0.1667, 0.1784], ["Ga", 0.0, 0.5, 0.2198], ["Ga", 0.1667, 0.8333, 0.2198], ["Ga", 0.0, 0.0, 0.2198], ["Ga", 0.1667, 0.3333, 0.2198], ["Ga", 0.3333, 0.6667, 0.2198], ["Ga", 0.3333, 0.1667, 0.2198], ["Ga", 0.5, 0.5, 0.2198], ["Ga", 0.6667, 0.8333, 0.2198], ["Ga", 0.5, 0.0, 0.2198], ["Ga", 0.6667, 0.3333, 0.2198], ["Ga", 0.8333, 0.6667, 0.2198], ["Ga", 0.8333, 0.1667, 0.2198], ["N", 0.1667, 0.6667, 0.2333], ["N", 0.3333, 1.0, 0.2333], ["N", 0.1667, 0.1667, 0.2333], ["N", 0.3333, 0.5, 0.2333], ["N", 0.5, 0.8333, 0.2333], ["N", 0.5, 0.3333, 0.2333], ["N", 0.6667, 0.6667, 0.2333], ["N", 0.8333, 1.0, 0.2333], ["N", 0.6667, 0.1667, 0.2333], ["N", 0.8333, 0.5, 0.2333], ["N", 0.0, 0.8333, 0.2333], ["N", 1.0, 0.3333, 0.2333], ["H", 0.3333, 1.0, 0.2549], ["H", 0.1667, 0.1667, 0.2549], ["H", 0.3333, 0.5, 0.2549], ["H", 0.5, 0.8333, 0.2549], ["H", 0.6667, 0.6667, 0.2549], ["H", 0.6667, 0.1667, 0.2549], ["H", 0.8333, 0.5, 0.2549], ["H", 0.0, 0.8333, 0.2549], ["H", 1.0, 0.3333, 0.2549], ["Si", 0.3495, 0.1799, 0.9321], ["O", 0.9725, 0.7956, 0.6614], ["O", 0.5096, 0.202, 0.9272], ["N", 0.6354, 0.8211, 0.9596], ["Si", 0.9, 0.4381, 0.7657], ["Si", 0.3389, 0.3737, 0.9515], ["Si", 0.1742, 0.6696, 0.951], ["O", 0.4816, 0.6534, 0.7004], ["O", 0.2382, 0.7319, 0.8186], ["Si", 0.1469, 0.2263, 0.6925], ["O", 0.4588, 0.7185, 0.804], ["N", 0.276, 0.4954, 0.768], ["N", 0.4596, 0.9831, 0.6426], ["O", 0.7327, 0.0223, 0.7999], ["O", 0.2747, 0.0408, 0.7936], ["O", 0.4251, 0.8611, 0.7097], ["N", 0.6886, 0.7165, 0.821], ["Si", 0.1043, 0.096, 0.9023], ["Si", 0.8364, 0.3993, 0.6519], ["Si", 0.8495, 0.887, 0.8766], ["O", 0.0311, 0.3766, 0.9148], ["N", 0.3492, 0.0369, 0.7368], ["O", 0.5848, 0.0078, 0.7522], ["O", 0.5523, 0.619, 0.872], ["O", 0.1637, 0.218, 0.879], ["N", 0.5963, 0.2467, 0.8685], ["O", 0.1954, 0.6514, 0.9186], ["O", 0.7077, 0.3953, 0.9609], ["O", 0.1737, 0.3696, 0.6745], ["Si", 0.7686, 0.0515, 0.8329], ["N", 0.3626, 0.3278, 0.9175], ["O", 0.6545, 0.5739, 0.7238], ["O", 0.7993, 0.7566, 0.623], ["O", 0.3761, 0.7055, 0.8578], ["Si", 0.944, 0.3688, 0.8275], ["O", 0.3496, 0.2688, 0.7598], ["N", 0.2327, 0.9464, 0.6796], ["O", 0.0646, 0.5602, 0.7626], ["O", 0.3056, 0.3641, 0.8053], ["O", 0.9795, 0.7488, 0.9213], ["Si", 0.9737, 0.8773, 0.7453], ["N", 0.7737, 0.4727, 0.9037], ["N", 0.3267, 0.78, 0.7626], ["N", 0.341, 0.2266, 0.9649], ["N", 0.5239, 0.2594, 0.6311], ["Si", 0.5463, 0.1519, 0.6561], ["O", 0.8484, 0.0558, 0.7497], ["N", 0.4987, 0.9709, 0.9537], ["N", 0.5002, 0.7442, 0.915], ["O", 0.4025, 0.3414, 0.8596], ["Si", 0.1782, 0.3921, 0.796], ["O", 0.1724, 0.8189, 0.959], ["O", 0.0671, 0.2329, 0.7215], ["O", 0.8965, 0.2093, 0.835], ["Si", 0.7475, 0.4071, 0.8685], ["O", 0.0261, 0.1388, 0.9256], ["N", 0.5624, 0.5452, 0.7757], ["N", 0.6732, 0.4773, 0.847], ["O", 0.3303, 0.7019, 0.9644], ["O", 0.4588, 0.9688, 0.8025], ["Si", 0.3375, 0.0876, 0.7017], ["O", 0.8575, 0.3513, 0.6198], ["O", 0.4702, 0.5134, 0.9638], ["Si", 0.8111, 0.6889, 0.6532], ["O", 0.0117, 0.9631, 0.8835], ["Si", 0.5935, 0.7007, 0.7932], ["Si", 0.569, 0.4222, 0.648], ["Si", 0.1489, 0.5134, 0.8983], ["O", 0.8755, 0.3879, 0.7988], ["Si", 0.0679, 0.9295, 0.6806], ["O", 0.8204, 0.9602, 0.8503], ["O", 0.3801, 0.0196, 0.8487], ["O", 0.1808, 0.7989, 0.63], ["Si", 0.7191, 0.5876, 0.755], ["Si", 0.422, 0.9253, 0.7408], ["N", 0.8164, 0.7186, 0.8741], ["Si", 0.2202, 0.6174, 0.8423], ["Si", 0.7004, 0.9766, 0.7668], ["N", 0.2783, 0.6862, 0.6674], ["O", 0.7798, 0.4768, 0.7585], ["O", 0.9995, 0.8842, 0.7122], ["Si", 0.0862, 0.8863, 0.9398], ["O", 0.7729, 0.8998, 0.9053], ["O", 0.4897, 0.1562, 0.6876], ["N", 0.1266, 0.4563, 0.8241], ["Si", 0.1555, 0.5012, 0.6585], ["Si", 0.5286, 0.0717, 0.8655], ["O", 0.0068, 0.9269, 0.963], ["N", 0.8584, 0.7456, 0.7621], ["Si", 0.031, 0.274, 0.9407], ["Si", 0.6794, 0.6335, 0.8501], ["Si", 0.6992, 0.3455, 0.9291], ["O", 0.6465, 0.8124, 0.7667], ["O", 0.7214, 0.2112, 0.9235], ["Si", 0.5812, 0.583, 0.6947], ["O", 0.0397, 0.5439, 0.9646], ["Si", 0.3127, 0.3545, 0.8852], ["Si", 0.5241, 0.3208, 0.8459], ["O", 0.0616, 0.0765, 0.6739], ["O", 0.899, 0.2139, 0.9617], ["Si", 0.397, 0.0637, 0.815], ["N", 0.1833, 0.3634, 0.96], ["O", 0.235, 0.5964, 0.7191], ["N", 0.5056, 0.4275, 0.6792], ["N", 0.7652, 0.5111, 0.6495], ["Si", 0.5597, 0.08, 0.9258], ["O", 0.0454, 0.2588, 0.7801], ["O", 0.2692, 0.1912, 0.7042], ["O", 0.118, 0.5782, 0.87], ["Si", 0.3644, 0.6995, 0.6985], ["Si", 0.4365, 0.6534, 0.8836], ["Si", 0.3742, 0.8001, 0.7973], ["N", 0.1738, 0.4919, 0.6224], ["Si", 0.9701, 0.2201, 0.7485], ["Si", 0.6663, 0.7773, 0.9268], ["O", 0.4903, 0.2344, 0.8164], ["Si", 0.8251, 0.6514, 0.9062], ["O", 0.1021, 0.0188, 0.7578], ["O", 0.7168, 0.2428, 0.6628], ["O", 0.9923, 0.465, 0.6662], ["Si", 0.2247, 0.6047, 0.7528], ["Si", 0.3892, 0.4204, 0.7742], ["N", 0.2041, 0.0328, 0.9205], ["O", 0.5281, 0.5101, 0.6266], ["Si", 0.2901, 0.8536, 0.6558], ["O", 0.7124, 0.7053, 0.676], ["O", 0.4983, 0.9981, 0.8966], ["O", 0.7148, 0.6607, 0.9282], ["O", 0.8815, 0.414, 0.8541], ["O", 0.8912, 0.3115, 0.7461], ["N", 0.2904, 0.4945, 0.8907], ["Si", 0.4848, 0.8095, 0.947], ["O", 0.6323, 0.032, 0.8497], ["Si", 0.273, 0.0972, 0.7616]]}, "structure_after_r2scan": {"lattice_angstrom": [[9.567, 5.524, 0.0], [-9.567, 5.524, 0.0], [0.0, 0.0, 47.27]], "sites_fractional": [["Ga", 0.0032, 0.4894, 0.5956], ["Ga", 0.1664, 0.8291, 0.5928], ["Ga", 0.0043, 0.0037, 0.5902], ["Ga", 0.1677, 0.3491, 0.5957], ["Ga", 0.3098, 0.6413, 0.5964], ["Ga", 0.3615, 0.1791, 0.5973], ["Ga", 0.5, 0.4979, 0.5882], ["Ga", 0.6705, 0.8175, 0.5947], ["Ga", 0.4858, 0.9846, 0.6011], ["Ga", 0.6649, 0.3308, 0.5959], ["Ga", 0.8256, 0.6696, 0.5913], ["Ga", 0.8283, 0.1765, 0.5911], ["N", 0.162, 0.6632, 0.5786], ["N", 0.3343, 0.0012, 0.5818], ["N", 0.1767, 0.175, 0.5863], ["N", 0.3328, 0.4968, 0.5778], ["N", 0.4947, 0.8201, 0.5865], ["N", 0.5057, 0.3344, 0.577], ["N", 0.663, 0.6644, 0.5753], ["N", 0.8314, 0.001, 0.5833], ["N", 0.6518, 0.1535, 0.582], ["N", 0.8337, 0.5052, 0.5808], ["N", 0.0016, 0.8366, 0.58], ["N", 0.9975, 0.3249, 0.5776], ["Ga", 0.1658, 0.6653, 0.5386], ["Ga", 0.3346, 0.0011, 0.5402], ["Ga", 0.1712, 0.171, 0.5399], ["Ga", 0.333, 0.5005, 0.5379], ["Ga", 0.4979, 0.831, 0.5412], ["Ga", 0.5011, 0.3332, 0.5376], ["Ga", 0.6663, 0.6663, 0.5362], ["Ga", 0.8318, 0.0, 0.5389], ["Ga", 0.6623, 0.1647, 0.5398], ["Ga", 0.8333, 0.5, 0.5397], ["Ga", 0.0007, 0.8323, 0.5383], ["Ga", 0.0005, 0.3337, 0.5377], ["N", 0.0, 0.5, 0.5251], ["N", 0.1667, 0.8333, 0.5251], ["N", 0.0, 0.0, 0.5251], ["N", 0.1667, 0.3333, 0.5251], ["N", 0.3333, 0.6667, 0.5251], ["N", 0.3333, 0.1667, 0.5251], ["N", 0.5, 0.5, 0.5251], ["N", 0.6667, 0.8333, 0.5251], ["N", 0.5, 0.0, 0.5251], ["N", 0.6667, 0.3333, 0.5251], ["N", 0.8333, 0.6667, 0.5251], ["N", 0.8333, 0.1667, 0.5251], ["Ga", 0.0, 0.5, 0.4837], ["Ga", 0.1667, 0.8333, 0.4837], ["Ga", 0.0, 0.0, 0.4837], ["Ga", 0.1667, 0.3333, 0.4837], ["Ga", 0.3333, 0.6667, 0.4837], ["Ga", 0.3333, 0.1667, 0.4837], ["Ga", 0.5, 0.5, 0.4837], ["Ga", 0.6667, 0.8333, 0.4837], ["Ga", 0.5, 0.0, 0.4837], ["Ga", 0.6667, 0.3333, 0.4837], ["Ga", 0.8333, 0.6667, 0.4837], ["Ga", 0.8333, 0.1667, 0.4837], ["N", 0.1667, 0.6667, 0.4701], ["N", 0.3333, 1.0, 0.4701], ["N", 0.1667, 0.1667, 0.4701], ["N", 0.3333, 0.5, 0.4701], ["N", 0.5, 0.8333, 0.4701], ["N", 0.5, 0.3333, 0.4701], ["N", 0.6667, 0.6667, 0.4701], ["N", 0.8333, 1.0, 0.4701], ["N", 0.6667, 0.1667, 0.4701], ["N", 0.8333, 0.5, 0.4701], ["N", 0.0, 0.8333, 0.4701], ["N", 1.0, 0.3333, 0.4701], ["Ga", 0.1667, 0.6667, 0.4287], ["Ga", 0.3333, 1.0, 0.4287], ["Ga", 0.1667, 0.1667, 0.4287], ["Ga", 0.3333, 0.5, 0.4287], ["Ga", 0.5, 0.8333, 0.4287], ["Ga", 0.5, 0.3333, 0.4287], ["Ga", 0.6667, 0.6667, 0.4287], ["Ga", 0.8333, 1.0, 0.4287], ["Ga", 0.6667, 0.1667, 0.4287], ["Ga", 0.8333, 0.5, 0.4287], ["Ga", 0.0, 0.8333, 0.4287], ["Ga", 1.0, 0.3333, 0.4287], ["N", 0.0, 0.5, 0.4152], ["N", 0.1667, 0.8333, 0.4152], ["N", 0.0, 0.0, 0.4152], ["N", 0.1667, 0.3333, 0.4152], ["N", 0.3333, 0.6667, 0.4152], ["N", 0.3333, 0.1667, 0.4152], ["N", 0.5, 0.5, 0.4152], ["N", 0.6667, 0.8333, 0.4152], ["N", 0.5, 0.0, 0.4152], ["N", 0.6667, 0.3333, 0.4152], ["N", 0.8333, 0.6667, 0.4152], ["N", 0.8333, 0.1667, 0.4152], ["Ga", 0.0, 0.5, 0.3738], ["Ga", 0.1667, 0.8333, 0.3738], ["Ga", 0.0, 0.0, 0.3738], ["Ga", 0.1667, 0.3333, 0.3738], ["Ga", 0.3333, 0.6667, 0.3738], ["Ga", 0.3333, 0.1667, 0.3738], ["Ga", 0.5, 0.5, 0.3738], ["Ga", 0.6667, 0.8333, 0.3738], ["Ga", 0.5, 0.0, 0.3738], ["Ga", 0.6667, 0.3333, 0.3738], ["Ga", 0.8333, 0.6667, 0.3738], ["Ga", 0.8333, 0.1667, 0.3738], ["N", 0.1667, 0.6667, 0.3602], ["N", 0.3333, 1.0, 0.3602], ["N", 0.1667, 0.1667, 0.3602], ["N", 0.3333, 0.5, 0.3602], ["N", 0.5, 0.8333, 0.3602], ["N", 0.5, 0.3333, 0.3602], ["N", 0.6667, 0.6667, 0.3602], ["N", 0.8333, 1.0, 0.3602], ["N", 0.6667, 0.1667, 0.3602], ["N", 0.8333, 0.5, 0.3602], ["N", 0.0, 0.8333, 0.3602], ["N", 1.0, 0.3333, 0.3602], ["H", 0.3333, 1.0, 0.3387], ["H", 0.1667, 0.1667, 0.3387], ["H", 0.3333, 0.5, 0.3387], ["H", 0.5, 0.8333, 0.3387], ["H", 0.6667, 0.6667, 0.3387], ["H", 0.6667, 0.1667, 0.3387], ["H", 0.8333, 0.5, 0.3387], ["H", 0.0, 0.8333, 0.3387], ["H", 1.0, 0.3333, 0.3387], ["Ga", 0.003, 0.5016, 0.0021], ["Ga", 0.1699, 0.8356, 0.0018], ["Ga", 0.0034, 0.9964, 0.9982], ["Ga", 0.1638, 0.3361, 0.9993], ["Ga", 0.3363, 0.6672, 0.0042], ["Ga", 0.3341, 0.1738, 0.001], ["Ga", 0.4997, 0.5019, 0.0003], ["Ga", 0.6689, 0.8357, 0.9972], ["Ga", 0.5028, 0.0002, 0.9952], ["Ga", 0.6684, 0.3382, 0.9982], ["Ga", 0.8354, 0.6679, 0.0061], ["Ga", 0.8417, 0.1722, 0.9982], ["N", 0.1702, 0.6714, 0.0152], ["N", 0.338, 0.0037, 0.0117], ["N", 0.1612, 0.1654, 0.0139], ["N", 0.3326, 0.5, 0.0151], ["N", 0.504, 0.8386, 0.0133], ["N", 0.5064, 0.3389, 0.0142], ["N", 0.6689, 0.6697, 0.013], ["N", 0.837, 0.0003, 0.0115], ["N", 0.6684, 0.1679, 0.0103], ["N", 0.8348, 0.5006, 0.014], ["N", 0.0039, 0.8324, 0.015], ["N", 0.0012, 0.3368, 0.0149], ["Ga", 0.1669, 0.6672, 0.056], ["Ga", 0.3355, 0.0013, 0.0542], ["Ga", 0.1651, 0.1665, 0.0546], ["Ga", 0.3324, 0.4988, 0.0556], ["Ga", 0.5016, 0.8357, 0.0545], ["Ga", 0.5014, 0.3344, 0.0549], ["Ga", 0.6651, 0.6672, 0.0551], ["Ga", 0.8342, 0.0003, 0.0535], ["Ga", 0.6666, 0.1663, 0.0532], ["Ga", 0.8329, 0.4983, 0.0556], ["Ga", 0.0017, 0.835, 0.0562], ["Ga", 0.0005, 0.333, 0.0553], ["N", 0.0, 0.5, 0.0685], ["N", 0.1667, 0.8333, 0.0685], ["N", 0.0, 0.0, 0.0685], ["N", 0.1667, 0.3333, 0.0685], ["N", 0.3333, 0.6667, 0.0685], ["N", 0.3333, 0.1667, 0.0685], ["N", 0.5, 0.5, 0.0685], ["N", 0.6667, 0.8333, 0.0685], ["N", 0.5, 0.0, 0.0685], ["N", 0.6667, 0.3333, 0.0685], ["N", 0.8333, 0.6667, 0.0685], ["N", 0.8333, 0.1667, 0.0685], ["Ga", 0.0, 0.5, 0.1099], ["Ga", 0.1667, 0.8333, 0.1099], ["Ga", 0.0, 0.0, 0.1099], ["Ga", 0.1667, 0.3333, 0.1099], ["Ga", 0.3333, 0.6667, 0.1099], ["Ga", 0.3333, 0.1667, 0.1099], ["Ga", 0.5, 0.5, 0.1099], ["Ga", 0.6667, 0.8333, 0.1099], ["Ga", 0.5, 0.0, 0.1099], ["Ga", 0.6667, 0.3333, 0.1099], ["Ga", 0.8333, 0.6667, 0.1099], ["Ga", 0.8333, 0.1667, 0.1099], ["N", 0.1667, 0.6667, 0.1234], ["N", 0.3333, 1.0, 0.1234], ["N", 0.1667, 0.1667, 0.1234], ["N", 0.3333, 0.5, 0.1234], ["N", 0.5, 0.8333, 0.1234], ["N", 0.5, 0.3333, 0.1234], ["N", 0.6667, 0.6667, 0.1234], ["N", 0.8333, 1.0, 0.1234], ["N", 0.6667, 0.1667, 0.1234], ["N", 0.8333, 0.5, 0.1234], ["N", 0.0, 0.8333, 0.1234], ["N", 1.0, 0.3333, 0.1234], ["Ga", 0.1667, 0.6667, 0.1648], ["Ga", 0.3333, 1.0, 0.1648], ["Ga", 0.1667, 0.1667, 0.1648], ["Ga", 0.3333, 0.5, 0.1648], ["Ga", 0.5, 0.8333, 0.1648], ["Ga", 0.5, 0.3333, 0.1648], ["Ga", 0.6667, 0.6667, 0.1648], ["Ga", 0.8333, 1.0, 0.1648], ["Ga", 0.6667, 0.1667, 0.1648], ["Ga", 0.8333, 0.5, 0.1648], ["Ga", 0.0, 0.8333, 0.1648], ["Ga", 1.0, 0.3333, 0.1648], ["N", 0.0, 0.5, 0.1784], ["N", 0.1667, 0.8333, 0.1784], ["N", 0.0, 0.0, 0.1784], ["N", 0.1667, 0.3333, 0.1784], ["N", 0.3333, 0.6667, 0.1784], ["N", 0.3333, 0.1667, 0.1784], ["N", 0.5, 0.5, 0.1784], ["N", 0.6667, 0.8333, 0.1784], ["N", 0.5, 0.0, 0.1784], ["N", 0.6667, 0.3333, 0.1784], ["N", 0.8333, 0.6667, 0.1784], ["N", 0.8333, 0.1667, 0.1784], ["Ga", 0.0, 0.5, 0.2198], ["Ga", 0.1667, 0.8333, 0.2198], ["Ga", 0.0, 0.0, 0.2198], ["Ga", 0.1667, 0.3333, 0.2198], ["Ga", 0.3333, 0.6667, 0.2198], ["Ga", 0.3333, 0.1667, 0.2198], ["Ga", 0.5, 0.5, 0.2198], ["Ga", 0.6667, 0.8333, 0.2198], ["Ga", 0.5, 0.0, 0.2198], ["Ga", 0.6667, 0.3333, 0.2198], ["Ga", 0.8333, 0.6667, 0.2198], ["Ga", 0.8333, 0.1667, 0.2198], ["N", 0.1667, 0.6667, 0.2333], ["N", 0.3333, 1.0, 0.2333], ["N", 0.1667, 0.1667, 0.2333], ["N", 0.3333, 0.5, 0.2333], ["N", 0.5, 0.8333, 0.2333], ["N", 0.5, 0.3333, 0.2333], ["N", 0.6667, 0.6667, 0.2333], ["N", 0.8333, 1.0, 0.2333], ["N", 0.6667, 0.1667, 0.2333], ["N", 0.8333, 0.5, 0.2333], ["N", 0.0, 0.8333, 0.2333], ["N", 1.0, 0.3333, 0.2333], ["H", 0.3333, 1.0, 0.2549], ["H", 0.1667, 0.1667, 0.2549], ["H", 0.3333, 0.5, 0.2549], ["H", 0.5, 0.8333, 0.2549], ["H", 0.6667, 0.6667, 0.2549], ["H", 0.6667, 0.1667, 0.2549], ["H", 0.8333, 0.5, 0.2549], ["H", 0.0, 0.8333, 0.2549], ["H", 1.0, 0.3333, 0.2549], ["Si", 0.3385, 0.1722, 0.9314], ["O", 0.957, 0.7963, 0.6594], ["O", 0.4986, 0.1944, 0.9267], ["N", 0.6255, 0.8143, 0.9591], ["Si", 0.8835, 0.4281, 0.7651], ["Si", 0.33, 0.3671, 0.9507], ["Si", 0.1653, 0.6642, 0.9504], ["O", 0.4637, 0.6423, 0.7], ["O", 0.2225, 0.7238, 0.8183], ["Si", 0.1317, 0.22, 0.6921], ["O", 0.439, 0.7047, 0.8035], ["N", 0.2592, 0.4835, 0.7668], ["N", 0.4484, 0.9809, 0.6422], ["O", 0.7184, 0.0139, 0.7995], ["O", 0.2588, 0.0302, 0.7933], ["O", 0.41, 0.8544, 0.7092], ["N", 0.6725, 0.7102, 0.8209], ["Si", 0.0905, 0.089, 0.9022], ["Si", 0.8243, 0.3994, 0.6515], ["Si", 0.8376, 0.8787, 0.8759], ["O", 0.0192, 0.3701, 0.9145], ["N", 0.3333, 0.0275, 0.7365], ["O", 0.5698, 0.9992, 0.7518], ["O", 0.5392, 0.6095, 0.8721], ["O", 0.1484, 0.2114, 0.8791], ["N", 0.5823, 0.237, 0.8678], ["O", 0.1846, 0.645, 0.918], ["O", 0.6982, 0.3871, 0.9604], ["O", 0.1581, 0.363, 0.6737], ["Si", 0.7555, 0.0425, 0.8324], ["N", 0.3506, 0.3193, 0.9169], ["O", 0.6403, 0.5645, 0.723], ["O", 0.7821, 0.7589, 0.6223], ["O", 0.3621, 0.697, 0.8575], ["Si", 0.9294, 0.3598, 0.8268], ["O", 0.3337, 0.2588, 0.7591], ["N", 0.2178, 0.9415, 0.6788], ["O", 0.0483, 0.5488, 0.7618], ["O", 0.2893, 0.3536, 0.8045], ["O", 0.967, 0.7405, 0.9211], ["Si", 0.9582, 0.8676, 0.7446], ["N", 0.7617, 0.465, 0.9029], ["N", 0.3109, 0.77, 0.762], ["N", 0.3314, 0.2196, 0.9643], ["N", 0.5108, 0.2552, 0.6303], ["Si", 0.5324, 0.1492, 0.6562], ["O", 0.8311, 0.045, 0.749], ["N", 0.4909, 0.9665, 0.9534], ["N", 0.4891, 0.737, 0.9146], ["O", 0.3855, 0.3291, 0.8588], ["Si", 0.1627, 0.3821, 0.7951], ["O", 0.1631, 0.8133, 0.9585], ["O", 0.0483, 0.2235, 0.7205], ["O", 0.8826, 0.2006, 0.8343], ["Si", 0.733, 0.3981, 0.8677], ["O", 0.0134, 0.1318, 0.9259], ["N", 0.5463, 0.5353, 0.7749], ["N", 0.6574, 0.468, 0.8467], ["O", 0.3214, 0.6975, 0.964], ["O", 0.4435, 0.9589, 0.8018], ["Si", 0.3222, 0.0804, 0.7019], ["O", 0.8456, 0.3479, 0.6195], ["O", 0.4617, 0.5063, 0.9632], ["Si", 0.7947, 0.6874, 0.6527], ["O", 0.9992, 0.9549, 0.8837], ["Si", 0.5768, 0.6896, 0.7932], ["Si", 0.5529, 0.4189, 0.6477], ["Si", 0.1369, 0.5062, 0.8976], ["O", 0.8597, 0.377, 0.7981], ["Si", 0.053, 0.9254, 0.68], ["O", 0.8106, 0.9542, 0.85], ["O", 0.366, 0.0089, 0.8483], ["O", 0.171, 0.7941, 0.6298], ["Si", 0.7026, 0.578, 0.7545], ["Si", 0.4065, 0.9164, 0.7407], ["N", 0.8039, 0.7103, 0.8733], ["Si", 0.2061, 0.6085, 0.8416], ["Si", 0.6843, 0.9662, 0.7666], ["N", 0.2672, 0.6816, 0.6669], ["O", 0.7647, 0.4674, 0.7574], ["O", 0.9821, 0.878, 0.7111], ["Si", 0.0741, 0.8785, 0.9391], ["O", 0.761, 0.8913, 0.9047], ["O", 0.4739, 0.1481, 0.6875], ["N", 0.1119, 0.448, 0.8233], ["Si", 0.1445, 0.498, 0.6584], ["Si", 0.5152, 0.0619, 0.8649], ["O", 0.9948, 0.9176, 0.9629], ["N", 0.8418, 0.7366, 0.7611], ["Si", 0.021, 0.2693, 0.9404], ["Si", 0.6652, 0.6255, 0.8493], ["Si", 0.6894, 0.3389, 0.9284], ["O", 0.628, 0.8019, 0.7665], ["O", 0.7111, 0.2045, 0.9226], ["Si", 0.5632, 0.5712, 0.6945], ["O", 0.032, 0.5393, 0.9645], ["Si", 0.2997, 0.3468, 0.8845], ["Si", 0.5094, 0.3112, 0.8454], ["O", 0.0478, 0.0725, 0.6725], ["O", 0.8896, 0.2126, 0.9615], ["Si", 0.3817, 0.0532, 0.8146], ["N", 0.1748, 0.3582, 0.9594], ["O", 0.2179, 0.5892, 0.7184], ["N", 0.4891, 0.4181, 0.6786], ["N", 0.7531, 0.5115, 0.6471], ["Si", 0.5499, 0.0736, 0.9252], ["O", 0.0294, 0.249, 0.7793], ["O", 0.2533, 0.1836, 0.7034], ["O", 0.1046, 0.5693, 0.8695], ["Si", 0.3501, 0.6927, 0.6985], ["Si", 0.4244, 0.6457, 0.883], ["Si", 0.3579, 0.7896, 0.7969], ["N", 0.1643, 0.4894, 0.6219], ["Si", 0.952, 0.2094, 0.7481], ["Si", 0.6552, 0.7692, 0.9261], ["O", 0.4758, 0.2237, 0.816], ["Si", 0.8125, 0.6434, 0.9054], ["O", 0.0876, 0.0102, 0.7567], ["O", 0.703, 0.245, 0.6626], ["O", 0.981, 0.4649, 0.6651], ["Si", 0.2085, 0.5943, 0.7523], ["Si", 0.3738, 0.4113, 0.7735], ["N", 0.1916, 0.0254, 0.92], ["O", 0.5145, 0.5075, 0.6258], ["Si", 0.2785, 0.8488, 0.656], ["O", 0.6932, 0.697, 0.6753], ["O", 0.4855, 0.9897, 0.8964], ["O", 0.703, 0.6522, 0.9277], ["O", 0.8672, 0.4057, 0.8534], ["O", 0.8737, 0.301, 0.7452], ["N", 0.278, 0.4869, 0.8903], ["Si", 0.4762, 0.8048, 0.9464], ["O", 0.6184, 0.0211, 0.8493], ["Si", 0.2578, 0.0881, 0.7615]]}, "definitions": "The barrier for holes is the channel's valence edge less the insulator's, and that for electrons is the insulator's conduction edge less the channel's. By our own rule, the glass's valence edge passes over one filled level for every 20 anions, which in oxides usually puts it 0.2 to 0.7 eV under the highest, and with nitrogen can put it further. Its conduction edge passes over up to as many empty levels that are spread over fewer than ten atoms.", "run_times": ["r²SCAN and HSE06 on the channel's crystal (4 atoms): 11 s on 16 vCPUs (Intel Xeon).", "melt, quench and vibrations of the glass with PET-MAD, 6 runs (118 atoms): 2,823 to 2,901 s each on 4 vCPUs (AMD EPYC).", "r²SCAN relaxation of the glass in the DFT code, 6 runs (118 atoms): 81 to 374 s each on 16 vCPUs (AMD EPYC, Intel Xeon).", "levels of the glass in the DFT code, once with HSE06 and twice with dielectric-dependent PBE0, 6 runs (118 atoms): 159 to 203 s each on 16 vCPUs (AMD EPYC).", "melt and quench of the insulator on the channel with PET-MAD, 10 runs (302 atoms): 615 to 4,286 s each on 16 vCPUs (AMD EPYC, Intel Xeon).", "r²SCAN relaxation of the stack in the DFT code, 10 runs (392 atoms): 285 to 813 s each on 16 vCPUs (AMD EPYC, Intel Xeon)."]}